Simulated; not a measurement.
{"material": "I4/mmm HfH₂(101) on R32 Ni₃S₂(10-11)", "family": "joints between two conductors", "design": {"substrate": "Ni3S2", "film": "HfH2", "fit": 1}, "method": "One abrupt interface between two stoichiometric slabs in vacuum, at 0 K, with the film strained to the substrate. Indices are on the axes of each space group's standard setting. Each crystal was relaxed beforehand in r²SCAN+rVV10 in VASP. The learned potential PET-MAD ranked its faces and endings, and with D3 chose the arrangement, and but for magnetic metals and some other magnets set the film's thinning and inner displacements and each slab's far face, which DFT holds as they are. r²SCAN+rVV10 in our DFT code (PAW, 480 eV, dipole correction) relaxed up to 6 Å on each side of the interface, and the same atoms of each slab alone, for up to three pairs of endings. The values are those of the pair with the highest work of separation less the cost of its two cuts, which is the potential's less what the bare slabs gain in DFT.", "check_against_measurements": {"summary": "The works were compared with published values for 30 pairs. The 6 pairs of solid elements, whose values rest on estimated surface energies, were 0.27 J/m² off (root mean square), but the 24 of a metal on a carbide, nitride or boride, mostly measured as liquid drops and then raised by 28% (the median by which the solid metals' calculated surface energies exceed their liquids' measured surface tensions), were 1.3 J/m² too high on average, and their differences hardly beat predicting none (1.15 against 1.26 J/m²). The work functions of 41 faces, nearly all of elements, were 0.31 eV off, and 0.11 eV too low on average. Works between other compounds, and the distance, are unchecked. About a fifth of the library was added after this comparison: most of its magnets, ordered alloys and semimetals, every crystal of over 24 atoms, and those with Pr, Nd or a noble gas.", "properties": {"work of separation": {"bar": "missed, with an error in a change of 1.18 J/m², against a bar of 0.45 and 1.44 for predicting no change", "least_change_taken_as_resolved": "1.45 J/m²"}, "contact potential": {"bar": "missed, with an error in a change of 0.41 eV, against a bar of 0.30 and 0.82 for predicting no change", "least_change_taken_as_resolved": "0.45 eV"}}}, "warnings": ["Nothing tests how far the two crystals would react in time, or whether this interface could be grown. Other faces, endings or oxygen contents can give very different values."], "substrate": {"formula": "Ni3S2", "space_group": "R32", "lattice_lengths_A": [5.659, 5.659, 7.032], "face": "(10-11)", "cells_in_the_ending": 1, "outer_planes_before_relaxing": "NiS, Ni at 1.0 Å, NiS at 2.0 Å", "on_the_relaxed_bare_face": "each element's outermost atom lies at a depth of 0.0 Å for S and 0.1 Å for Ni", "bare_work_function_eV": 4.7}, "film": {"formula": "HfH2", "space_group": "I4/mmm", "lattice_lengths_A": [3.45, 3.45, 4.309], "face": "(101)", "cells_in_the_ending": 1, "outer_planes_before_relaxing": "H, Hf at 0.7 Å, H at 1.3 Å, H at 2.7 Å", "on_the_relaxed_bare_face": "each element's outermost atom lies at a depth of 0.0 Å for H and 0.8 Å for Hf", "note": "The lattice lengths are the unstrained crystal's, and the bare levels the strained film's.", "bare_work_function_eV": 3.75}, "fit": "5 cells of HfH₂(101) on 3 of Ni₃S₂(10-11), with [10-1] along [1-210], in 48.5 Å² and 105 atoms; the film is strained by +2.5% and −0.6% in the plane and −0.8% along its normal", "values": {"work_of_separation_J_per_m2": 2.06, "shortest_distance_across_A": 1.67, "contact_potential_eV": -0.95}, "standard_errors": {}, "definitions": {"work_of_separation_J_per_m2": "The energy to part the interface into two relaxed slabs, with the film still strained.", "shortest_distance_across_A": "The shortest distance between an atom of the substrate and one of the film.", "contact_potential_eV": "The film's work function less the substrate's, on the bare faces that join."}, "search": ["the learned potential PET-MAD, with D3's dispersion, relaxed 32 placings, and has a work of separation of 2.35 J/m² for this one", "Ni₃S₂ ends, before relaxing and in one cell of its face, in NiS, Ni at 1.0 Å, NiS at 2.0 Å", "HfH₂ ends, before relaxing and in one cell of its face, in H, Hf at 0.7 Å, H at 1.3 Å, H at 2.7 Å"], "other_endings": [], "bonding": "shortest distance across 1.67 Å (H–Ni, the film's atom first); contacts within 1.17 times their covalent radii and 0.7 Å of both atoms' shortest: H–Ni 2.1 per nm² at 1.67 Å, Hf–S 6.2 per nm² at 2.49–2.60 Å, Hf–Ni 8.2 per nm² at 2.70–2.86 Å", "structure": {"cell_A": [[-3.982, 4.021, 0.0], [-4.099, -8.042, 0.0], [0.0, 0.0, 34.56]], "symbols": "Ni S Ni S Ni Ni S Ni S Ni Ni S Ni S Ni Ni S Ni S Ni Ni S Ni S Ni Ni S Ni S Ni Ni S Ni S Ni Ni S Ni S Ni Ni S Ni S Ni H Hf H H Hf H H Hf H H Hf H H Hf H H Hf H H Hf H H Hf H H Hf H H Hf H H Hf H H Hf H H Hf H H Hf H H Hf H H Hf H H Hf H H Hf H H Hf H H Hf H", "substrate_atoms": 45, "positions_from_the_learned_potential_A": [[-5.03, 0.22, 6.79], [-3.05, -2.97, 6.66], [-2.96, -0.95, 7.65], [-0.94, -0.92, 8.68], [-3.94, -2.91, 8.75], [-4.99, 0.04, 10.68], [-2.99, -2.98, 10.73], [-2.97, -0.99, 11.71], [-0.97, -0.98, 12.67], [-4.02, -2.97, 12.73], [-5.08, -0.01, 14.7], [-3.1, -3.08, 14.76], [-3.04, -1.1, 15.73], [-1.01, -1.19, 16.52], [-3.84, 1.0, 16.8], [-1.01, 0.22, 6.79], [-3.01, 1.05, 6.66], [-7.02, -4.97, 7.65], [-5.0, -4.94, 8.68], [-3.9, 1.11, 8.75], [-0.97, 0.04, 10.68], [-2.95, 1.04, 10.73], [-7.03, -5.01, 11.71], [-5.03, -4.98, 12.7], [-3.99, 1.04, 12.73], [-1.04, -0.01, 14.64], [-2.99, 0.96, 14.7], [-7.06, -5.05, 15.64], [-5.18, -5.03, 16.77], [-4.29, -7.2, 16.85], [-5.07, -3.8, 6.79], [-7.07, -2.97, 6.66], [-3.0, -4.97, 7.65], [-4.96, -0.92, 8.68], [-3.98, -6.93, 8.75], [-5.03, -3.98, 10.68], [-7.02, -2.98, 10.73], [-3.01, -5.01, 11.71], [-5.0, -0.97, 12.69], [-4.06, -6.98, 12.73], [-5.09, -3.98, 14.7], [-7.12, -2.99, 14.77], [-3.12, -5.08, 16.05], [-5.05, -0.93, 16.68], [-4.29, -2.99, 16.88], [-2.22, -2.47, 27.9], [-3.57, -1.12, 27.11], [-4.95, 0.28, 26.45], [-3.78, -0.91, 25.11], [-5.15, 0.47, 24.39], [-2.53, -2.17, 23.74], [-5.28, 0.59, 22.38], [-2.65, -2.03, 21.74], [-4.01, -0.69, 21.05], [-2.71, -1.98, 19.73], [-3.23, -3.91, 19.16], [-5.45, 0.76, 18.6], [-2.99, 0.75, 27.9], [-4.34, 2.1, 27.11], [-1.74, -0.53, 26.45], [-4.55, 2.31, 25.11], [-1.94, -0.33, 24.39], [-3.31, 1.05, 23.74], [-2.07, -0.19, 22.37], [-3.44, 1.17, 21.72], [-0.81, -1.48, 21.07], [-3.51, 1.22, 19.72], [-4.06, -0.63, 18.96], [-2.24, -0.07, 18.46], [-7.86, -4.08, 27.9], [-5.23, -6.75, 27.11], [-6.61, -5.35, 26.45], [-5.44, -6.54, 25.11], [-6.81, -5.16, 24.39], [-4.2, -7.8, 23.74], [-6.96, -5.03, 22.36], [-4.32, -7.66, 21.7], [-5.68, -6.31, 21.02], [-4.38, -7.6, 19.7], [-0.86, -1.4, 18.98], [-7.12, -4.91, 18.49], [-4.65, -4.88, 27.9], [-6.0, -3.53, 27.11], [-3.4, -6.16, 26.45], [-6.21, -3.32, 25.11], [-3.61, -5.96, 24.39], [-4.97, -4.58, 23.74], [-3.73, -5.83, 22.37], [-5.12, -4.47, 21.72], [-6.45, -3.1, 20.98], [-5.18, -4.42, 19.71], [-5.78, -6.26, 18.93], [-3.85, -5.7, 18.78], [-5.43, -1.67, 27.9], [-2.79, -4.33, 27.11], [-4.18, -2.94, 26.45], [-3.0, -4.13, 25.11], [-4.38, -2.74, 24.39], [-5.74, -1.36, 23.74], [-4.5, -2.63, 22.37], [-5.85, -1.27, 21.73], [-3.24, -3.9, 21.14], [-5.87, -1.26, 19.71], [-6.5, -3.06, 18.87], [-4.54, -2.58, 18.55]], "relaxed_positions_A": [[-5.03, 0.22, 6.79], [-3.05, -2.97, 6.66], [-2.96, -0.95, 7.65], [-0.94, -0.92, 8.68], [-3.94, -2.91, 8.75], [-4.99, 0.04, 10.68], [-2.99, -2.98, 10.73], [-2.97, -0.99, 11.71], [-0.97, -0.98, 12.67], [-4.02, -2.97, 12.73], [-5.08, 0.03, 14.7], [-3.11, -3.03, 14.75], [-3.05, -1.09, 15.79], [-0.99, -1.14, 16.53], [-3.85, 1.03, 16.8], [-1.01, 0.22, 6.79], [-3.01, 1.05, 6.66], [-7.02, -4.97, 7.65], [-5.0, -4.94, 8.68], [-3.9, 1.11, 8.75], [-0.97, 0.04, 10.68], [-2.95, 1.04, 10.73], [-7.03, -5.01, 11.71], [-5.03, -4.98, 12.7], [-3.99, 1.04, 12.72], [-1.05, -0.0, 14.65], [-3.01, 0.97, 14.71], [-7.06, -5.03, 15.65], [-5.16, -4.99, 16.75], [-4.25, -7.15, 16.85], [-5.07, -3.8, 6.79], [-7.07, -2.97, 6.66], [-3.0, -4.97, 7.65], [-4.96, -0.92, 8.68], [-3.98, -6.93, 8.75], [-5.03, -3.98, 10.68], [-7.02, -2.98, 10.73], [-3.01, -5.01, 11.71], [-5.0, -0.97, 12.69], [-4.06, -6.98, 12.73], [-5.1, -3.95, 14.71], [-7.13, -2.97, 14.76], [-3.13, -5.01, 15.91], [-5.09, -0.92, 16.68], [-4.31, -2.97, 16.95], [-2.1, -2.56, 27.97], [-3.45, -1.21, 27.18], [-4.83, 0.19, 26.52], [-3.66, -1.0, 25.17], [-5.04, 0.38, 24.46], [-2.42, -2.26, 23.81], [-5.22, 0.55, 22.44], [-2.62, -2.06, 21.8], [-3.96, -0.71, 21.09], [-2.68, -1.99, 19.75], [-3.19, -3.92, 19.2], [-5.44, 0.77, 18.6], [-2.87, 0.66, 27.97], [-4.22, 2.01, 27.18], [-1.62, -0.62, 26.52], [-4.43, 2.22, 25.17], [-1.83, -0.42, 24.46], [-3.19, 0.96, 23.81], [-2.01, -0.24, 22.43], [-3.4, 1.15, 21.77], [-0.76, -1.5, 21.12], [-3.47, 1.19, 19.76], [-4.04, -0.63, 18.94], [-2.21, -0.1, 18.53], [-7.75, -4.17, 27.97], [-5.11, -6.84, 27.18], [-6.5, -5.44, 26.52], [-5.32, -6.63, 25.17], [-6.7, -5.25, 24.46], [-4.08, -7.89, 23.81], [-6.9, -5.08, 22.43], [-4.29, -7.7, 21.76], [-5.65, -6.34, 21.05], [-4.36, -7.63, 19.76], [-0.82, -1.43, 19.0], [-7.07, -4.91, 18.54], [-4.54, -4.97, 27.97], [-5.89, -3.62, 27.18], [-3.29, -6.25, 26.52], [-6.1, -3.41, 25.17], [-3.49, -6.05, 24.46], [-4.85, -4.67, 23.81], [-3.67, -5.88, 22.44], [-5.07, -4.5, 21.78], [-6.41, -3.14, 21.05], [-5.14, -4.47, 19.75], [-5.75, -6.29, 18.92], [-3.76, -5.71, 18.69], [-5.31, -1.76, 27.97], [-2.68, -4.42, 27.18], [-4.06, -3.03, 26.52], [-2.89, -4.22, 25.17], [-4.26, -2.83, 24.46], [-5.63, -1.45, 23.81], [-4.44, -2.68, 22.44], [-5.81, -1.29, 21.78], [-3.19, -3.94, 21.18], [-5.83, -1.28, 19.75], [-6.5, -3.1, 18.97], [-4.53, -2.61, 18.56]], "largest_force_eV_per_A": 0.031}, "run_times": ["structure search with the learned potential PET-MAD and D3 (105 atoms): 115 s on 16 vCPUs (AMD EPYC).", "r²SCAN+rVV10 relaxation of a slab in our DFT code, 3 runs (45 to 105 atoms): 62 to 363 s each on 16 vCPUs (Intel Xeon).", "r²SCAN+rVV10 single point of a slab in our DFT code, 3 runs (45 to 105 atoms): 34 to 257 s each on 16 vCPUs (AMD EPYC, Intel Xeon)."]}